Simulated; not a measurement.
{"formula": "Sr2AuZnSn2", "space_group": "P-6m2", "property": "relaxed structure and formation energy", "method": {"name": "r²SCAN", "program": "dft", "known_error": "On alloys and other crystals with few anions or none in our tests, it missed measured formation enthalpies by 0.05 eV per atom and volumes by 1.5% on average. Its competing phases and elements may have used any of our builds. Put on one zero, their energies agreed within 0.13 meV per atom in nine of ten, but about one magnetic run in fifty ended in another state."}, "notes": ["A learned potential took the relaxation's first steps, and DFT finished it. No distortion of lower symmetry was looked for, except any that an order of spins or orbitals brings, so the crystal may be unstable against one.", "The values with spin–orbit coupling rest on a further run, with no atom moved. All the others leave it out.", "The hull is built from a list of measured and predicted phases of these elements, in the same method. Most of those were relaxed by a learned potential and then loosely by DFT, which in a few left the potential's cell as it was.", "In our tests the cohesive energies of 22 transition metals missed by 0.4 eV per atom on average, and a compound carries its elements' errors in proportion.", "The states at the Fermi level are averaged over about 0.1 eV.", "A label such as Sn1 counts that element's sites, in the structure's order.", "The formation energy is relative to fcc Sr (ferromagnetic in r²SCAN, unlike the real metal; the moments lower that metal by about 8 meV per Sr atom), fcc Au, hcp Zn and grey Sn.", "Our list of phases has no other structure of this formula, so none was compared.", "r²SCAN puts grey tin, the reference for Sn, about 0.1 eV per atom too far below white tin, the metal (against the real difference in Mehl et al., arXiv:2010.07168). So a metal's formation energy can be about 0.1 eV too high for each Sn atom, as our fit to measured intermetallics also finds, with a wide scatter. That changes its energy above the hull only where elemental Sn is a competing phase."], "structure": {"cell": {"a": 4.622, "c": 9.345}, "sites": [["Sr", "2g", 0, 0, 0.2456], ["Au", "1c", "1/3", "2/3", 0], ["Zn", "1f", "2/3", "1/3", 0.5], ["Sn", "1d", "1/3", "2/3", 0.5], ["Sn", "1e", "2/3", "1/3", 0]], "relaxed_in": "r²SCAN", "before_relaxation": {"source": "a calculated one from the Open Quantum Materials Database", "space_group": "P-6m2", "cell": {"a": 4.713, "c": 9.014}, "sites": [["Sr", "2g", 0, 0, 0.2446], ["Au", "1c", "1/3", "2/3", 0], ["Zn", "1f", "2/3", "1/3", 0.5], ["Sn", "1d", "1/3", "2/3", 0.5], ["Sn", "1e", "2/3", "1/3", 0]]}}, "values": {"formation_energy_eV_per_atom": -0.688, "energy_above_hull_meV_per_atom": 29, "cohesive_energy_eV_per_atom": 3.19, "band_gap_eV": 0.0, "states_at_fermi_level_per_eV_per_atom": 0.5, "unenhanced_sommerfeld_coefficient_mJ_per_K2_per_mol_of_atoms": 1.18, "density_g_per_cm3": 6.48, "volume_Å3_per_atom": 28.82, "magnetic_order": "none", "formation_energy_with_spin_orbit_eV_per_atom": -0.694, "band_gap_with_spin_orbit_eV": 0.0, "states_at_fermi_level_with_spin_orbit_per_eV_per_atom": 0.52, "dimensions_of_bonding": 3, "is_polar": false, "nearest_neighbours_Å": {"Au–Sn": 2.67, "Zn–Sn": 2.67, "Sr–Au": 3.52}, "neighbours": {"Sr": "3 Au at 3.52 Å, 6 Sn (3 at 3.52 and 3 at 3.57 Å) and 3 Zn at 3.57 Å", "Au": "3 Sn at 2.67 Å and 6 Sr at 3.52 Å", "Zn": "3 Sn at 2.67 Å and 6 Sr at 3.57 Å", "Sn1": "3 Zn at 2.67 Å and 6 Sr at 3.57 Å", "Sn2": "3 Au at 2.67 Å and 6 Sr at 3.52 Å"}, "lowest_mixture_of_other_formulas": [{"formula": "SrAuSn", "space_group": "Pnma", "share_of_atoms": 0.5, "formation_energy_eV_per_atom": -0.815, "structure_is_from": "the Materials Project"}, {"formula": "SrZnSn", "space_group": "P6_3/mmc", "share_of_atoms": 0.5, "formation_energy_eV_per_atom": -0.62, "structure_is_from": "the Materials Project"}], "energy_above_that_mixture_meV_per_atom": 29}, "notes_on_the_results": {"notes": ["No lower state came from starting with parallel spins."]}, "run_times": {"relaxation_and_ground_state": ["The learned potential PET-MAD, first guess at the structure, which DFT may not use (6 atoms): 13 s on 4 vCPUs (AMD EPYC).", "r²SCAN single point, 5 runs (6 atoms): from 6 s (75 k-points, spin-polarised) to 20 s (726 k-points) on 4 vCPUs (AMD EPYC), summing to 63 s.", "r²SCAN relaxation (6 atoms, 256 k-points, 6 steps): 21 s on 4 vCPUs (AMD EPYC).", "r²SCAN relaxation (6 atoms, 726 k-points, 5 steps): 13 s on 16 vCPUs (AMD EPYC).", "r²SCAN single point with band energies (6 atoms, 405 k-points, bands at 114 k-points): 19 s on 4 vCPUs (AMD EPYC).", "r²SCAN single point with density of states (6 atoms, 147 k-points, 1,176-point k-mesh for the density of states): 14 s on 4 vCPUs (AMD EPYC).", "r²SCAN+SOC single point with density of states (6 atoms, 147 k-points, 1,176-point k-mesh for the density of states): 23 s on 16 vCPUs (AMD EPYC).", "Together these used 18 vCPU-minutes."]}}